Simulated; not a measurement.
{"series": "Loss of X from GeHX3 as a radical, in the gas", "what_changes": "the ligand X", "about": "These values are gathered from the members' own records, and the series may have further members that aren't given here. A pair of members is compared in the methods that have both. The methods disagree on it if two put it in opposite orders, each by more than any stated margin, and it's otherwise too close to tell if one is within that margin. Signs are counted likewise. A percentage is null where the mean size is within the margin. Agreement between methods doesn't show that they're right.", "quantities": [{"quantity": "the reaction's enthalpy at 298 K, in kJ/mol", "methods_and_checks": ["Single points, in Gaussian bases, on PBE0-D3(BJ) structures, with shared vibrational and spin–orbit terms. CCSD(T) is in a triple-zeta basis, with MP2's correction to quadruple zeta. A member may never have been made. The check that follows covers only the members that are marked as within it. On 36 measured main-group bond enthalpies (nearly all to H, halogens or alkyls, and none of them to Ga or In), ωB97M-V is off by a mean of 10 kJ/mol (3.1%), and passes the marks that were set beforehand."], "members": [{"member": "GeHMe3 (X = Me)", "note": "It's within the check.", "ωB97M-V": 333.7, "PBE0-D3(BJ)": 326.0, "r²SCAN-D4": 309.2, "ωB97M(2)": 340.9, "CCSD(T)": 336.3}, {"member": "GeHEt3 (X = Et)", "note": "It's within the check.", "ωB97M-V": 315.4, "PBE0-D3(BJ)": 304.7, "r²SCAN-D4": 287.5, "ωB97M(2)": 323.9, "CCSD(T)": 321.4}, {"member": "GeHF3 (X = F)", "note": "It's within the check.", "ωB97M-V": 527.3, "PBE0-D3(BJ)": 516.7, "r²SCAN-D4": 523.9, "ωB97M(2)": 535.2, "CCSD(T)": 540.7}, {"member": "GeHBr3 (X = Br)", "note": "It's within the check.", "ωB97M-V": 306.9, "PBE0-D3(BJ)": 313.7, "r²SCAN-D4": 310.6, "ωB97M(2)": 323.1, "CCSD(T)": 321.9}, {"member": "GeHI3 (X = I)", "note": "It's within the check.", "ωB97M-V": 229.7, "PBE0-D3(BJ)": 240.1, "r²SCAN-D4": 230.5, "ωB97M(2)": 249.1, "CCSD(T)": 246.6}, {"member": "GeH(NMe2)3 (X = NMe2, dimethylamido)", "ωB97M-V": 305.2, "PBE0-D3(BJ)": 287.6, "r²SCAN-D4": 265.7, "ωB97M(2)": 316.3, "CCSD(T)": 317.2}], "agreement": {"margin": 4.0, "all methods": {"on_each_member's_sign": {"agree": 6, "disagree": 0}, "on_each_pair's_order": {"agree": 12, "disagree": 1, "too_close_to_tell": 2}}, "PBE0-D3(BJ) against ωB97M-V": {"on_each_member's_sign": {"agree": 6, "disagree": 0}, "on_each_pair's_order": {"agree": 13, "disagree": 1, "too_close_to_tell": 1}, "mean_difference": -4.9, "mean_absolute_difference_as_percent_of_the_mean_size": 3.2, "mean_absolute_difference_in_changes_between_members_as_percent_of_their_mean_size": 12.4}, "r²SCAN-D4 against ωB97M-V": {"on_each_member's_sign": {"agree": 6, "disagree": 0}, "on_each_pair's_order": {"agree": 12, "disagree": 1, "too_close_to_tell": 2}, "mean_difference": -15.1, "mean_absolute_difference_as_percent_of_the_mean_size": 4.9, "mean_absolute_difference_in_changes_between_members_as_percent_of_their_mean_size": 20.4}, "ωB97M(2) against ωB97M-V": {"on_each_member's_sign": {"agree": 6, "disagree": 0}, "on_each_pair's_order": {"agree": 13, "disagree": 0, "too_close_to_tell": 2}, "mean_difference": 11.7, "mean_absolute_difference_as_percent_of_the_mean_size": 3.5, "mean_absolute_difference_in_changes_between_members_as_percent_of_their_mean_size": 5.6}, "CCSD(T) against ωB97M-V": {"on_each_member's_sign": {"agree": 6, "disagree": 0}, "on_each_pair's_order": {"agree": 13, "disagree": 0, "too_close_to_tell": 2}, "mean_difference": 11.0, "mean_absolute_difference_as_percent_of_the_mean_size": 3.3, "mean_absolute_difference_in_changes_between_members_as_percent_of_their_mean_size": 6.3}}}, {"quantity": "the length of the bond that breaks, in Å", "methods_and_checks": ["Relaxed in PBE0-D3(BJ), in the DFT code. On 33 measured gas-phase bond lengths, PBE0-D3(BJ) is off by a mean of 0.009 Å (0.5%), and passes the marks that were set beforehand."], "members": [{"member": "GeHMe3 (X = Me)", "PBE0-D3(BJ)": 1.95}, {"member": "GeHEt3 (X = Et)", "PBE0-D3(BJ)": 1.96}, {"member": "GeHF3 (X = F)", "PBE0-D3(BJ)": 1.702}, {"member": "GeHBr3 (X = Br)", "PBE0-D3(BJ)": 2.281}, {"member": "GeHI3 (X = I)", "PBE0-D3(BJ)": 2.501}, {"member": "GeH(NMe2)3 (X = NMe2, dimethylamido)", "PBE0-D3(BJ)": 1.831}]}]}